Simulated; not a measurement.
{"formula": "Sr2ScWO6", "space_group": "P-1", "property": "band gap", "method": {"name": "HSE06, without phonons or spin–orbit coupling", "program": "our DFT code", "known_error": "In our one test on a magnet of a 4d or 5d metal HSE06's gap was about 2 eV wider than the measured one, and in 44 magnetic insulators of 3d metals it missed by 0.7 eV on average."}, "notes": ["Whether the gap is direct is judged in the zone of the magnetic cell, which is twice as large as the crystal's primitive cell and folds its bands.", "Spin–orbit coupling, which is left out, may change this gap.", "An atomic sphere holds only a third to three quarters of a 4d or 5d ion's spin.", "The remaining notes are on the crystal's structure and ground state.", "The crystal's structure is within 0.1 Å of space group C2/m.", "The gap in r²SCAN+U may be too narrow, but a U on Mo or W can also open a gap in a crystal that is really a metal.", "The magnetic orders were compared without spin–orbit coupling, which is strong on W, and can change which is lowest.", "r²SCAN+U can choose the wrong magnetic order, or give one to a crystal that really has none.", "A U can give moments to a compound with one d electron that really has none, as it does the metal SrVO₃, and VO₂, whose ions really pair.", "With a U, an order of the d orbitals can distort a crystal far more than it really does."], "caution": "Some of these results are doubtful; see the notes after them.", "structure": {"cell": {"a": 5.655, "b": 5.661, "c": 5.661, "alpha": 119.35, "beta": 91.4, "gamma": 118.99}, "sites": [["Sr", "2i", 0.2424, 0.492, 0.7506], ["Sc", "1a", 0, 0, 0], ["W", "1f", 0.5, 0, 0.5], ["O", "2i", 0.2179, 0.9992, 0.7091], ["O", "2i", 0.2213, 0.5088, 0.22], ["O", "2i", 0.3267, 0.0613, 0.2598]], "relaxed_in": "r²SCAN+U (U = 3 eV on W)", "starting_structure": "a calculated one from the Open Quantum Materials Database"}, "values": {"band_gap_eV": 0.97, "gap_type": "indirect", "least_direct_gap_eV": 1.05, "band_gap_with_spin_orbit_eV": null, "sizes_of_the_largest_moments_within_atomic_spheres_μB": {"W": 0.39}}, "ground_state": {"method": "r²SCAN+U", "program": "our DFT code", "energy_above_hull_meV_per_atom": 0, "band_gap_eV": 1.04, "band_gap_with_spin_orbit_eV": 1.0, "magnetic_order": "antiferromagnetic"}, "repeats": [{"of": "a hybrid functional", "report": ["Where the record gives no value, any figure that this repeat has for it isn't a value either.", "HSE06 couldn't be repeated in VASP. The electrons settled in another state on a coarse k-mesh in HSE06. There our DFT code itself has no gap, and VASP no gap."], "run_times": {"this_calculation": ["Our DFT code, HSE06 single point with band energies (20 atoms, 4 k-points, bands at 3 k-points, spin-polarised): 15 s on 16 vCPUs (Intel Xeon)."]}}], "notes_on_the_results": {"notes": ["HSE06 can hold up moments and open a false gap in a compound of a 4d or 5d metal that is really a metal, as many ruthenates and molybdates are.", "HSE06 with spin–orbit coupling isn't set up here for magnets. The change that the coupling makes in r²SCAN+U would leave a gap of 0.94 eV, but what it does to this partly filled shell there needn't hold in HSE06.", "The remaining notes are on the crystal's structure and ground state.", "The crystal's relaxation began in space group Fm-3m with 10 atoms in the primitive cell, and didn't keep that symmetry.", "The lowest calculated mixture of competing phases rests on the fitted energy of W, with which that metal's compounds are usually off by 0.1 eV for each of its atoms, and seldom by over 0.3. Alloys and other metal-rich compounds of W are left out in r²SCAN+U, and one of them might lower the mixture."]}, "run_times": {"this_property": ["Our DFT code, HSE06 single point with band energies, 2 runs (20 atoms, 36 k-points, bands at 8 k-points, spin-polarised): 1.7 to 2.4 min each on 16 vCPUs (Intel Xeon).", "Our DFT code, PBEsol+U single point, 2 runs (20 atoms, 12 k-points, spin-polarised): 7 to 10 s each on 4 vCPUs (Intel Xeon).", "Our DFT code, PBEsol+U search for the lowest filling of the orbitals (20 atoms, 12 k-points, spin-polarised, light settings): 40 s on 4 vCPUs (Intel Xeon).", "Together these used 69 vCPU-minutes."]}}